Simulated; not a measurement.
{"formula": "Ca2MnFeO5", "space_group": "Pnma", "property": "relaxed structure and formation energy", "method": {"name": "r²SCAN+U (U = 1.7 eV on Mn and 2.5 eV on Fe)", "program": "dft", "known_error": "On oxides and halides with a U in our tests, it missed measured formation enthalpies by 0.03 eV per atom and volumes by 1% on average. Its competing phases and elements may have used any of our builds. Put on one zero, their energies agreed within 0.13 meV per atom in nine of ten, but about one magnetic run in fifty ended in another state."}, "notes": ["The hull is built from a list of measured and predicted phases of these elements, in the same method. Most of those were relaxed by a learned potential and then loosely by DFT, which in a few left the potential's cell as it was.", "The energies of the metals with a U, and of O₂, F₂ and Cl₂, each have a shift that is fitted to measured formation enthalpies.", "A label such as O1 counts that element's sites, in the structure's order.", "The formation energy is relative to fcc Ca, Mn's fitted energy, Fe's fitted energy and O₂'s fitted energy.", "Our list of phases has no other structure of this formula, so none was compared.", "In our tests on oxides, the gap in r²SCAN with a U missed measured ones by 0.5 eV on average, and was about as often too wide as too narrow.", "r²SCAN+U can choose the wrong magnetic order, or give one to a crystal that really has none."], "caution": "Some of these results are doubtful; see the notes after them.", "values": {"formation_energy_eV_per_atom": -2.546, "energy_above_hull_meV_per_atom": 6, "band_gap_eV": 1.36, "gap_is_direct": false, "least_direct_gap_eV": 1.51, "density_g_per_cm3": 4.07, "volume_Å3_per_atom": 12.29, "magnetic_order": "antiferromagnetic", "kind_of_order_is_decided_in_this_method": true, "net_moment_μB_per_formula_unit": 0.0, "dimensions_of_bonding": 3, "is_polar": false, "nearest_neighbours_Å": {"Fe–O": 1.85, "Mn–O": 1.91, "Ca–O": 2.31}, "neighbours": {"Ca": "8 O at 2.31 to 2.97 Å [1 more O at 3.24 Å]", "Mn": "6 O (2 at 1.91, 2 at 1.92 and 2 at 2.23 Å) [MnO₆ octahedron, uneven bonds]", "Fe": "4 O (2 at 1.85 and 2 at 1.92 Å) [FeO₄ tetrahedron, angles 104 to 128°]", "O1": "2 Fe at 1.92 Å (122° apart) and 2 Ca at 2.34 Å", "O2": "1 Fe at 1.85 Å, 1 Mn at 2.23 Å and 3 Ca (1 at 2.31, 1 at 2.43 and 1 at 2.97 Å)", "O3": "2 Mn at 1.91 and 1.92 Å (163° apart) and 4 Ca at 2.39 to 2.85 Å"}, "shortest_distances_of_other_pairs_Å": {"Ca–Mn": 3.05, "Ca–Fe": 3.3, "Fe–Fe": 3.35, "Ca–Ca": 3.44, "Mn–Mn": 3.79, "Mn–Fe": 3.88}, "lowest_mixture_of_other_formulas": [{"formula": "Ca2Fe2O5", "space_group": "Pnma", "share_of_atoms": 0.5, "formation_energy_eV_per_atom": -2.452, "structure_is_from": "the Materials Project"}, {"formula": "CaMn2O4", "space_group": "Pbcm", "share_of_atoms": 0.389, "formation_energy_eV_per_atom": -2.469}, {"formula": "CaO", "space_group": "Fm-3m", "share_of_atoms": 0.111, "formation_energy_eV_per_atom": -3.293, "structure_is_from": "the Materials Project"}], "energy_above_that_mixture_meV_per_atom": 6}, "structure": {"cell": {"a": 5.283, "b": 15.433, "c": 5.426}, "sites": [["Ca", "8d", 0.0228, 0.1109, 0.4804], ["Mn", "4a", 0, 0, 0], ["Fe", "4c", 0.0534, 0.25, 0.9404], ["O", "4c", 0.4121, 0.25, 0.8854], ["O", "8d", 0.0288, 0.6425, 0.9319], ["O", "8d", 0.226, 0.5142, 0.2749]], "relaxed_in": "r²SCAN+U (U = 1.7 eV on Mn and 2.5 eV on Fe)", "before_relaxation": {"source": "a calculated one from the Materials Project", "space_group": "Pnma", "cell": {"a": 5.437, "b": 15.147, "c": 5.647}, "sites": [["Ca", "8d", 0.0196, 0.1085, 0.4733], ["Mn", "4a", 0, 0, 0], ["Fe", "4c", 0.0522, 0.25, 0.9335], ["O", "4c", 0.4103, 0.25, 0.8832], ["O", "8d", 0.0319, 0.6427, 0.9253], ["O", "8d", 0.2431, 0.5157, 0.2642]]}}, "notes_on_the_results": {"notes": ["DFT reaches this structure both by itself and after a learned potential has taken the relaxation's first steps. No distortion of lower symmetry was looked for, except any that an order of spins or orbitals brings, so the crystal may be unstable against one.", "Through its 8 O, Ca shares faces with 3 Ca and 3 Mn, edges with 1 Mn and 1 Fe, and corners with 9 Ca and 3 Fe. Through its 6 O, Mn shares faces with 6 Ca, edges with 2 Ca, and corners with 4 Mn (Mn–O–Mn 163°) and 2 Fe. Through its 4 O, Fe shares edges with 2 Ca, and corners with 6 Ca, 2 Mn and 2 Fe (Fe–O–Fe 122°).", "The relaxed crystal is itself among the listed phases, one from the Materials Project, and the Materials Project or the COD lists a sample in its space group.", "Occupations of the d shells' natural orbitals, out of 1 for each spin, with U = 2.5 eV on Fe and 1.7 eV on Mn: Mn, majority 0.99 × 3, 0.96, 0.42 and minority 0.26, 0.16, 0.11, 0.09 × 2; Fe, majority 1.00 × 2, 0.99 × 2, 0.98 and minority 0.25, 0.24, 0.20, 0.14, 0.12.", "The electrons with a U may settle in several states, and this is the lowest that a search found in this cell.", "The band gap is indirect, from the zone-boundary point k = (0.5, 0, 0) to Γ. The least direct gap lies at Γ. Here k is in the reciprocal axes of the conventional cell."]}, "run_times": {"relaxation_and_ground_state": ["The learned potential PET-OMat, first guess at the structure, which DFT may not use (36 atoms): 11 s on 4 vCPUs (AMD EPYC).", "r²SCAN+U single point, 7 runs (36 atoms, spin-polarised): from 29 s (12 k-points, light settings) to 41 s (24 k-points) on 4 vCPUs (AMD EPYC), summing to 4.3 min.", "r²SCAN+U single point, 35 runs (spin-polarised): from 18 s to 76 s (both of those: 36 atoms, 60 k-points, light settings) on 16 vCPUs (AMD EPYC), summing to 27 min.", "r²SCAN+U search for the lowest filling of the orbitals, 3 runs (36 atoms, 9 k-points, spin-polarised, light settings): 30 s to 2.2 min each on 4 vCPUs (AMD EPYC), summing to 3.9 min.", "r²SCAN+U relaxation, 4 runs (36 atoms, spin-polarised): from 29 s (18 k-points, 6 steps) to 83 s (100 k-points, 8 steps) on 16 vCPUs (AMD EPYC), summing to 3.4 min.", "r²SCAN+U single point with band energies, 2 runs (36 atoms, 100 k-points, spin-polarised): 41 s (bands at 10 k-points) and 65 s (bands at 64 k-points) on 16 vCPUs (AMD EPYC).", "Together these used 9.1 vCPU-hours."]}}